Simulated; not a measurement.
{"formula": "CaZnOS", "space_group": "P6_3mc", "property": "point defect", "of": {"defect": "Zn vacancy"}, "method": {"name": "DD-RSH-CAM supercell at one k-point, with the atoms held where r²SCAN left them after a search in PBEsol, and corrected for its size", "program": "VASP 6.6.1, with our DFT code for the band gap and the permittivities, and pydefect 0.10.1 for the correction"}, "notes": ["At a charge of 0 or above, the vacancy's holes can bond the anions around it in many ways. So further starting structures brought those anions together, or moved one towards the empty site. The most promising new structures, if any, were also relaxed in r²SCAN, and count where it finds them clearly lower. A still lower one isn't ruled out.", "In our tests on nine oxides of Zn, Cd or main-group metals, DD-RSH-CAM's gap was always wider than the measured one, by 0.7 eV on average. So this gap may be too wide, and levels may lie nearer one edge or both than is given.", "The remaining notes are on the crystal's structure and ground state.", "The gap in r²SCAN is typically 20 to 30% too narrow, by our tests."], "caution": "Some of these results are doubtful; see the notes after them.", "values": {"host_band_gap_eV": 4.97, "stable_charges": [4, 2, 0, -1, -2], "further_charges_may_be_stable": true, "transition_levels": [{"charges": "+4/+2", "above_valence_band_eV": 0.9, "below_conduction_band_eV": 4.07}, {"charges": "+2/0", "above_valence_band_eV": 1.56, "below_conduction_band_eV": 3.41}, {"charges": "0/-1", "above_valence_band_eV": 2.1, "below_conduction_band_eV": 2.87}, {"charges": "-1/-2", "above_valence_band_eV": 2.42, "below_conduction_band_eV": 2.55}]}, "structure": {"cell": {"a": 3.75, "c": 11.333}, "sites": [["Ca", "2b", "1/3", "2/3", 0], ["Zn", "2a", 0, 0, 0.229], ["O", "2a", 0, 0, 0.0616], ["S", "2b", "1/3", "2/3", 0.3107]], "relaxed_in": "r²SCAN", "starting_structure": "a calculated one from the Materials Project"}, "ground_state": {"method": "r²SCAN", "program": "our DFT code", "energy_above_hull_meV_per_atom": 5, "magnetic_order": "none"}, "notes_on_the_results": {"notes": ["Charges from +4 to −2 were calculated, in a supercell of 56 atoms whose images lie 9.9 Å apart. There, at one mean-value k-point, away from Γ, VASP relaxed 27 defect structures with PBEsol, and then, with r²SCAN, the best at each charge that the defect held. A relaxation stops, often at its first step in the second functional, once it is predicted to gain under 4 meV more in the first or 8 meV in the second, and that gain is counted. One that runs out of steps may have up to 50 meV left. The size correction (after Kumagai and Oba) uses a static permittivity of 10.3.", "VASP then ran DD-RSH-CAM on eight of the defect's structures and on the perfect cell, with the atoms held. Those are the states that were stable in r²SCAN or might become so, and the hybrid hasn't tested any other charge. The valence-band top is the perfect cell's highest level, moved by r²SCAN's step from its k-point to the true top, and the gap of 5.0 eV is DD-RSH-CAM's by our DFT code. DD-RSH-CAM's share of exact exchange falls from 100% at short range to 22% at long range, which is the inverse of the crystal's electronic permittivity, and is half way between at 0.4 Å.", "As the Fermi level rises through the gap, the defect's charge goes from +4 to +2, then 0, then −1, then −2. (+4/+2) lies 0.90 eV above the valence-band top and 4.07 eV below the conduction-band bottom. It takes more than one electron at once, but there the charge +3 lies 0.03 eV higher, so near that a negative U isn't shown. (+2/0) lies 1.56 eV above the valence-band top and 3.41 eV below the conduction-band bottom. It takes more than one electron at once (negative U), and there the charge +1 lies 0.72 eV higher. (0/−1) lies 2.10 eV above the valence-band top and 2.87 eV below the conduction-band bottom. (−1/−2) lies 2.42 eV above the valence-band top and 2.55 eV below the conduction-band bottom.", "Counting from the valence-band top, the study from r²SCAN's energies, in HSE06's gap of 4.0 eV, has (+4/+3) at 0.07 eV; (+3/+2) at 0.30 eV; (+2/0) at 0.77 eV; (0/−1) unsettled at 1.12 eV; (−1/−2) at 1.71 eV. That puts (+4/+3) 3.97 eV, (+3/+2) 3.74 eV, (+2/0) 3.27 eV and (−1/−2) 2.33 eV below HSE06's conduction-band bottom. That study's energy at a charge of −1 isn't plain r²SCAN's, whose self-interaction tends to spread a carrier. The trapped hole's energy is taken from its orbital, as calculated in the same structure without that carrier.", "At a charge of −2, its nearest O (at first 1.90 Å away) moves about 0.25 Å outwards. At a charge of −1, with one unpaired electron and 92% of the atoms' spin on one O, its nearest O (at first 1.90 Å away) moves about 0.2 Å outwards. At a charge of 0, one S atom nearby moves 1.0 Å towards the site, and then has 1 O at 1.69 Å. At a charge of +2, one S atom nearby moves 2.0 Å, into the empty site, and then has 1 O at 1.63 Å and 1 S at 2.08 Å. At a charge of +4, one S atom nearby moves 2.3 Å, into the empty site, and then has 1 O at 1.54 Å and 2 S at 2.08 Å.", "At a charge of +4, DD-RSH-CAM leaves a force of 1.5 eV/Å, net of any in the perfect cell, on an atom, so that state might gain up to some tenths of an eV by relaxing. With self-interaction taken out, the study in r²SCAN traps a hole 1.71 eV from the valence-band top, at a charge of −1. Methods can differ by half an eV or more on such a carrier, even on one structure.", "At a charge of +4 it has in effect become S on Zn's site beside a vacancy of S. No barrier to that change was calculated, so a plain vacancy may persist, with other levels. Only the nearest neighbours are listed, so longer bonds may be left out."], "on_the_method": {"known_error": "This sort of defect wasn't checked systematically, but donors' levels deeper than 0.1 eV were 0.4 eV from measured ones on average, and anion vacancies' 0.2 eV."}}, "run_times": {"this_property": ["Our DFT code, r²SCAN DFPT permittivity and Born charges with their ground state (8 atoms, 72 k-points, further k-points of its own for the field's response): 20 s on 4 vCPUs (AMD EPYC).", "Our DFT code, RPA@r²SCAN dielectric matrix at one q-point with its ground state (8 atoms, 4 k-points, 1,239 empty bands, 150 eV screening cutoff): 6 s on 16 vCPUs (AMD EPYC).", "Our DFT code, DD-RSH-CAM single point (8 atoms, 50 k-points): 22 s on 16 vCPUs (AMD EPYC).", "Our DFT code, r²SCAN single point (8 atoms, 72 k-points): 8 s on 4 vCPUs (Intel Xeon Platinum 8223CL).", "Our DFT code, HSE06 single point (8 atoms, 50 k-points): 16 s on 16 vCPUs (Intel Xeon).", "Our DFT code, r²SCAN single point with band energies (8 atoms, 192 k-points, bands at 4 k-points): 11 s on 4 vCPUs (Intel Xeon).", "Our DFT code, r²SCAN DFPT Γ-point phonons, permittivity and Born charges with their ground state (8 atoms, 72 k-points, further k-points of its own for the field's response): 42 s on 4 vCPUs (AMD EPYC).", "pydefect, finite-size charge corrections, 43 runs: 2 to 5 s each on 4 vCPUs, summing to 2.0 min.", "Its runs, timed or not, include those on the perfect crystal, and the semilocal search for the defect's structures."]}}